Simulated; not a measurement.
{"series": "Wet etching of Hf(OH)₃–OHf(OH)₃, with 4 further water molecules", "what_changes": "the etchant", "about": "These values are gathered from the members' own records, and the series may have further members that aren't given here. A pair of members is compared in the methods that have both. The methods disagree on it if two put it in opposite orders, each by more than any stated margin, and it's otherwise too close to tell if one is within that margin. Signs are counted likewise. A percentage is null where the mean size is within the margin. Agreement between methods doesn't show that they're right.", "quantities": [{"quantity": "the free-energy barrier at 25 °C, in kJ/mol, as the largest rise from the separate reactants, their complex or an intermediate", "methods_and_checks": ["Each cluster is a free molecule, whose name gives the bond that breaks after a dash, or as atoms 1 and 2 of its SMILES, and one step's rate isn't a film's etch rate. The functionals' values are def2-TZVPD single points by PySCF 2.15.1, in SMD water unless another continuum is named, on B3LYP-D4's structures, which a learned potential proposed, and with B3LYP-D4's vibrations. Any CCSD(T) is Psi4 1.11's DLPNO, with MP2's correction to the basis limit and ωB97M-V's solvation. The separate reactants are the cluster alone, and the etchant with its waters, each at 1 mol/L but for water, which is pure. Every method's barrier is along the path whose top is the lowest found by ωB97M-V, though it may start from a minimum beside that path, and every method's highest free energy is on that same path, which needn't be the lowest by the other methods. These calculations missed their check against measurements. ωB97M-V's barriers are 13 kJ/mol (17%) off on average for molecules in water, and order 49 of 53 clearly different pairs rightly, but its differences are about as far off as the measured ones are large. Against films' etch rates it's 27 kJ/mol (30%) off for Si, Ge and their compounds, and 44 (54%) too low for metals' oxides. It orders only 24 of 35 clear pairs of films rightly, and wrongly makes nitride faster than silica in dilute HF, and Ge slower than Si in H₂O₂.", "A metal starts with at most four neighbours here, fewer than it has in many solids, and so may react far more easily than its film. Its levels include its uptake of water, which is taken to be fast, so they aren't like for like with a nonmetal's. It can take up only the case's own few waters, which it shares with any second metal, so it may still have too few.", {"for": ["OH⁻", "H₃O⁺ (hydrolysis)"], "about": "Water's own path also runs in such a bath, so a barrier above water's doesn't mean that this etchant slows the step."}], "members": [{"member": "water", "note": "Hydrolysis.", "ωB97M-V": 56.8, "PBE0-D3(BJ)": 59.9, "r²SCAN-D4": 54.1, "LC-ωPBE-D3(BJ)": 59.5, "ωB97M-V in C-PCM": 58.8}, {"member": "OH⁻", "note": "Hydrolysis.", "ωB97M-V": 56.4, "PBE0-D3(BJ)": 57.8, "r²SCAN-D4": 54.3, "LC-ωPBE-D3(BJ)": 58.5, "ωB97M-V in C-PCM": 53.3}, {"member": "H₃O⁺ (hydrolysis)", "note": "Hydrolysis.", "ωB97M-V": 60.4, "PBE0-D3(BJ)": 52.7, "r²SCAN-D4": 53.1, "LC-ωPBE-D3(BJ)": 59.5, "ωB97M-V in C-PCM": 68.2}, {"member": "HF", "note": "Binding first.", "ωB97M-V": 55.3, "PBE0-D3(BJ)": 48.4, "r²SCAN-D4": 48.1, "LC-ωPBE-D3(BJ)": 54.6}, {"member": "F⁻", "note": "Binding first.", "ωB97M-V": 57.4, "PBE0-D3(BJ)": 56.9, "r²SCAN-D4": 51.3, "LC-ωPBE-D3(BJ)": 59.3, "ωB97M-V in C-PCM": 57.2}, {"member": "HF₂⁻", "note": "Binding first.", "ωB97M-V": 55.6, "PBE0-D3(BJ)": 54.7, "r²SCAN-D4": 49.9, "LC-ωPBE-D3(BJ)": 58.3, "ωB97M-V in C-PCM": 49.4}, {"member": "H₃PO₄", "note": "Binding first.", "ωB97M-V": 51.4, "PBE0-D3(BJ)": 47.2, "r²SCAN-D4": 48.0, "LC-ωPBE-D3(BJ)": 52.6, "ωB97M-V in C-PCM": 59.6}]}, {"quantity": "the path's highest free energy above the separate reactants at 25 °C, in kJ/mol", "methods_and_checks": ["Each cluster is a free molecule, whose name gives the bond that breaks after a dash, or as atoms 1 and 2 of its SMILES, and one step's rate isn't a film's etch rate. The functionals' values are def2-TZVPD single points by PySCF 2.15.1, in SMD water unless another continuum is named, on B3LYP-D4's structures, which a learned potential proposed, and with B3LYP-D4's vibrations. Any CCSD(T) is Psi4 1.11's DLPNO, with MP2's correction to the basis limit and ωB97M-V's solvation. The separate reactants are the cluster alone, and the etchant with its waters, each at 1 mol/L but for water, which is pure. Every method's barrier is along the path whose top is the lowest found by ωB97M-V, though it may start from a minimum beside that path, and every method's highest free energy is on that same path, which needn't be the lowest by the other methods. These calculations missed their check against measurements. ωB97M-V's barriers are 13 kJ/mol (17%) off on average for molecules in water, and order 49 of 53 clearly different pairs rightly, but its differences are about as far off as the measured ones are large. Against films' etch rates it's 27 kJ/mol (30%) off for Si, Ge and their compounds, and 44 (54%) too low for metals' oxides. It orders only 24 of 35 clear pairs of films rightly, and wrongly makes nitride faster than silica in dilute HF, and Ge slower than Si in H₂O₂.", "A metal starts with at most four neighbours here, fewer than it has in many solids, and so may react far more easily than its film. Its levels include its uptake of water, which is taken to be fast, so they aren't like for like with a nonmetal's. It can take up only the case's own few waters, which it shares with any second metal, so it may still have too few.", {"for": ["OH⁻", "H₃O⁺ (hydrolysis)"], "about": "Water's own path also runs in such a bath, so a barrier above water's doesn't mean that this etchant slows the step."}], "members": [{"member": "water", "ωB97M-V": -63.4, "PBE0-D3(BJ)": -30.2, "r²SCAN-D4": -59.7, "LC-ωPBE-D3(BJ)": -56.9, "ωB97M-V in C-PCM": -105.5}, {"member": "OH⁻", "ωB97M-V": -96.4, "PBE0-D3(BJ)": -60.8, "r²SCAN-D4": -85.6, "LC-ωPBE-D3(BJ)": -87.0, "ωB97M-V in C-PCM": -156.4}, {"member": "H₃O⁺ (hydrolysis)", "ωB97M-V": -93.3, "PBE0-D3(BJ)": -68.4, "r²SCAN-D4": -85.7, "LC-ωPBE-D3(BJ)": -89.7, "ωB97M-V in C-PCM": -128.4}, {"member": "HF", "ωB97M-V": -81.6, "PBE0-D3(BJ)": -57.1, "r²SCAN-D4": -79.3, "LC-ωPBE-D3(BJ)": -78.0, "ωB97M-V in C-PCM": -109.8}, {"member": "F⁻", "ωB97M-V": -61.2, "PBE0-D3(BJ)": -25.7, "r²SCAN-D4": -55.7, "LC-ωPBE-D3(BJ)": -49.1, "ωB97M-V in C-PCM": -116.9}, {"member": "HF₂⁻", "ωB97M-V": -74.4, "PBE0-D3(BJ)": -43.5, "r²SCAN-D4": -72.7, "LC-ωPBE-D3(BJ)": -66.9, "ωB97M-V in C-PCM": -124.5}, {"member": "H₃PO₄", "ωB97M-V": -110.3, "PBE0-D3(BJ)": -80.6, "r²SCAN-D4": -100.7, "LC-ωPBE-D3(BJ)": -109.1, "ωB97M-V in C-PCM": -137.4}], "agreement": {"margin": 4.0, "all methods": {"on_each_member's_sign": {"agree": 7, "disagree": 0}, "on_each_pair's_order": {"agree": 14, "disagree": 5, "too_close_to_tell": 2}}, "PBE0-D3(BJ) against ωB97M-V": {"on_each_member's_sign": {"agree": 7, "disagree": 0}, "on_each_pair's_order": {"agree": 18, "disagree": 0, "too_close_to_tell": 3}, "mean_difference": 30.6, "mean_absolute_difference_as_percent_of_the_mean_size": 36.9, "mean_absolute_difference_in_changes_between_members_as_percent_of_their_mean_size": 25.0}, "r²SCAN-D4 against ωB97M-V": {"on_each_member's_sign": {"agree": 7, "disagree": 0}, "on_each_pair's_order": {"agree": 19, "disagree": 0, "too_close_to_tell": 2}, "mean_difference": 5.89, "mean_absolute_difference_as_percent_of_the_mean_size": 7.1, "mean_absolute_difference_in_changes_between_members_as_percent_of_their_mean_size": 19.7}, "LC-ωPBE-D3(BJ) against ωB97M-V": {"on_each_member's_sign": {"agree": 7, "disagree": 0}, "on_each_pair's_order": {"agree": 19, "disagree": 0, "too_close_to_tell": 2}, "mean_difference": 6.27, "mean_absolute_difference_as_percent_of_the_mean_size": 7.6, "mean_absolute_difference_in_changes_between_members_as_percent_of_their_mean_size": 20.8}, "ωB97M-V in C-PCM against ωB97M-V": {"on_each_member's_sign": {"agree": 7, "disagree": 0}, "on_each_pair's_order": {"agree": 15, "disagree": 3, "too_close_to_tell": 3}, "mean_difference": -42.6, "mean_absolute_difference_as_percent_of_the_mean_size": 51.4, "mean_absolute_difference_in_changes_between_members_as_percent_of_their_mean_size": 72.7}}}, {"quantity": "the free energy of the whole reaction with the neutral reagent, between separate molecules with no explicit water at 25 °C, in kJ/mol", "methods_and_checks": ["Each cluster is a free molecule, whose name gives the bond that breaks after a dash, or as atoms 1 and 2 of its SMILES, and one step's rate isn't a film's etch rate. The functionals' values are def2-TZVPD single points by PySCF 2.15.1, in SMD water unless another continuum is named, on B3LYP-D4's structures, which a learned potential proposed, and with B3LYP-D4's vibrations. Any CCSD(T) is Psi4 1.11's DLPNO, with MP2's correction to the basis limit and ωB97M-V's solvation. The separate reactants are the cluster alone, and the etchant with its waters, each at 1 mol/L but for water, which is pure.", "Against eight measured equilibria, ωB97M-V's net reactions are 28 kJ/mol (109%) too favourable for the four in which HF replaces a borate's OH, and 6 (47%) off on average for the rest.", {"for": ["HF"], "about": "Against the NBS tables (Wagman et al., J. Phys. Chem. Ref. Data 11, Suppl. 2, 1982), ωB97M-V in SMD hydrates a lone HF 14 kJ/mol (43%) too weakly, and a water 4 kJ/mol (16%) too strongly, which by itself makes the side with HF too high."}], "members": [{"member": "water", "ωB97M-V": 4.7, "PBE0-D3(BJ)": 6.4, "r²SCAN-D4": 6.4, "LC-ωPBE-D3(BJ)": 4.1, "CCSD(T)": 12.6, "ωB97M-V in C-PCM": 1.8}, {"member": "HF", "ωB97M-V": -49.7, "PBE0-D3(BJ)": -47.3, "r²SCAN-D4": -50.1, "LC-ωPBE-D3(BJ)": -52.9, "CCSD(T)": -40.8, "ωB97M-V in C-PCM": -46.7}, {"member": "H₃PO₄", "ωB97M-V": -20.6, "PBE0-D3(BJ)": -20.7, "r²SCAN-D4": -17.9, "LC-ωPBE-D3(BJ)": -24.4, "CCSD(T)": -14.8, "ωB97M-V in C-PCM": -9.7}], "agreement": {"margin": 4.0, "all methods": {"on_each_member's_sign": {"agree": 2, "disagree": 0, "too_close_to_tell": 1}, "on_each_pair's_order": {"agree": 3, "disagree": 0}}, "PBE0-D3(BJ) against ωB97M-V": {"on_each_member's_sign": {"agree": 3, "disagree": 0}, "on_each_pair's_order": {"agree": 3, "disagree": 0}, "mean_difference": 1.33, "mean_absolute_difference_as_percent_of_the_mean_size": 5.6, "mean_absolute_difference_in_changes_between_members_as_percent_of_their_mean_size": 4.6}, "r²SCAN-D4 against ωB97M-V": {"on_each_member's_sign": {"agree": 3, "disagree": 0}, "on_each_pair's_order": {"agree": 3, "disagree": 0}, "mean_difference": 1.33, "mean_absolute_difference_as_percent_of_the_mean_size": 6.4, "mean_absolute_difference_in_changes_between_members_as_percent_of_their_mean_size": 5.7}, "LC-ωPBE-D3(BJ) against ωB97M-V": {"on_each_member's_sign": {"agree": 3, "disagree": 0}, "on_each_pair's_order": {"agree": 3, "disagree": 0}, "mean_difference": -2.53, "mean_absolute_difference_as_percent_of_the_mean_size": 10.1, "mean_absolute_difference_in_changes_between_members_as_percent_of_their_mean_size": 5.9}, "CCSD(T) against ωB97M-V": {"on_each_member's_sign": {"agree": 3, "disagree": 0}, "on_each_pair's_order": {"agree": 3, "disagree": 0}, "mean_difference": 7.53, "mean_absolute_difference_as_percent_of_the_mean_size": 30.1, "mean_absolute_difference_in_changes_between_members_as_percent_of_their_mean_size": 5.7}, "ωB97M-V in C-PCM against ωB97M-V": {"on_each_member's_sign": {"agree": 2, "disagree": 0, "too_close_to_tell": 1}, "on_each_pair's_order": {"agree": 3, "disagree": 0}, "mean_difference": 3.67, "mean_absolute_difference_as_percent_of_the_mean_size": 22.4, "mean_absolute_difference_in_changes_between_members_as_percent_of_their_mean_size": 25.4}}}]}